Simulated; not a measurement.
{"formula": "Sr2BiTaO6", "space_group": "C2/m", "property": "spin–orbit splittings at the band edges", "method": {"name": "r²SCAN with spin–orbit coupling", "program": "dft", "known_error": "In our tests on 11 semiconductors with no atom heavier than tellurium, r²SCAN's split-off energies were typically 5% under the measured ones (in Carrier and Wei, arXiv:cond-mat/0403409), while its gaps are usually too narrow, and its spin splittings have had only one test against measurement (Sakano et al., arXiv:1205.3005)."}, "notes": ["The bands, and so the gap, were made self-consistent with spin–orbit coupling, with no atom moved.", "The crystal has an inversion, which with time reversal keeps every level twofold, so no band's spins are split.", "Coordinates of k are in the reciprocal axes of the conventional cell.", "The remaining notes are on the crystal's structure and ground state.", "With spin–orbit coupling a gap in r²SCAN is usually too narrow, so it needn't be nearer the real one than the gap without."], "values": {"r²SCAN_gap_without_the_coupling_eV": 2.71, "r²SCAN_gap_with_the_coupling_eV": 2.15, "valence_top_at": "zone-boundary point k = (0.5, 0.5, 0)", "conduction_bottom_at": "zone-boundary point k = (1, 0, −0.5)", "valence_spin_splitting_meV": 0, "valence_spin_splitting_coefficient_α_eV_Å": 0, "conduction_spin_splitting_meV": 0, "conduction_spin_splitting_coefficient_α_eV_Å": 0}, "structure": {"cell": {"a": 10.141, "b": 5.917, "c": 5.974, "beta": 124.45}, "sites": [["Sr", "4i", 0.2465, 0, 0.7284], ["Bi", "2a", 0, 0, 0], ["Ta", "2d", 0, 0.5, 0.5], ["O", "4i", 0.2747, 0, 0.1713], ["O", "8j", 0.0597, 0.2647, 0.3338]], "relaxed_in": "r²SCAN", "starting_structure": "a calculated one, made by putting other elements into a structure from the Materials Project or the Crystallography Open Database and relaxing it with the learned potential PET-OMat"}, "ground_state": {"method": "r²SCAN", "program": "dft", "energy_above_hull_meV_per_atom": 46, "magnetic_order": "none"}, "notes_on_the_results": {"notes": ["Without the coupling, the conduction edge at the zone-boundary point k = (1, 0, −0.5) has three levels within 1.08 eV. With it, the second pair of levels there lies 1.07 eV higher than the first, and the third 1.58 eV higher. The closest fit to one threefold level has a split-off energy of 1.11 eV. That doesn't count as a value, since levels so far apart may be unrelated, and fit by chance.", "Without the coupling, the valence edge isn't a threefold level that lies clear of the other bands, so it gets no split-off energy.", "The remaining notes are on the crystal's structure and ground state.", "Without spin–orbit coupling, a wide gap in r²SCAN of an oxide of Bi is typically within about 10% of the measured edge of absorption."]}, "run_times": {"this_property": ["r²SCAN+SOC single point with band energies (10 atoms, 4×4×4 k-mesh, with a search for the band edges over many further k-points): 10 s on 16 vCPUs (AMD EPYC)."]}}